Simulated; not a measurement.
{"formula": "WSe2", "space_group": "P6_3/mmc", "property": "a dopant's or impurity's charge states, levels and formation energy", "of": {"defect": "B on Se's site"}, "series": ["Guests on Se's site in WSe2 (P6_3/mmc)", "B on Se's site in different crystals"], "results": {"r²SCAN+rVV10": {"method": {"name": "r²SCAN+rVV10 supercell at one k-point, searched from several starting structures in PBEsol, corrected for its size, and set against HSE06's band edges, with the energies of the states that are stable or nearly so from a larger supercell of 114 atoms at four k-points", "program": "VASP 6.6.1 for the supercells and the alignment of the band edges, and our DFT code for the host's permittivities, gap in HSE06 and competing phases, with our own scripts for the search, the relaxations and the size correction", "known_error": "As it's run here, against 16 measured levels of s and p elements on a site (12 in Si or Ge), this method was 0.09 eV off on average, or 7% of the gap (34% at worst), where guessing mid-gap is 31% off. That passed our mark. It gave no value for 2 more. The tests of the method as it's run here weren't blind: the calculation, and our rules for which values count, were refined after results on those cases had been seen, though nothing was fitted to them. Formation energies were checked only for 8 interstitial 3d metals in Si, and were 0.43 eV (16%) from measured ones on average, and mostly too low.", "formation_energies": "They are VASP's, all raised by 0.02 eV, which is our DFT code's difference from it on single points at a charge of −1, each with its own elements. That is because VASP's PAW files here are lighter."}, "values": {"host_band_gap_in_HSE06_eV": 1.5, "stable_charges": [0, -1], "transition_levels": [{"charges": "0/-1", "above_valence_band_eV": 0.26, "below_conduction_band_eV": 1.24}], "formation_energy_with_fermi_level_at_valence_band_top_eV": {"0": 3.16, "-1": 3.42}, "formation_energy_with_fermi_level_in_mid_gap_eV": 2.67, "growth_for_these_energies": {"favours_the_defect": "most", "chemical_potentials_from_elements_at_0_K_eV": {"B": -0.12, "Se": -0.49}, "in_equilibrium_with": ["solid WB₂ from our own calculations"]}, "unpaired_electrons": {"0": 1, "-1": 0}, "capture_of_a_carrier": {"check_of_the_relaxation_energy": {"method": "r²SCAN+rVV10 in VASP, on its own structures, corrected for each cell's size", "in_the_first_supercell_at_one_k_point_eV": 0.1, "in_114_atoms_with_four_k_points_eV": 0.1}, "charge_before": 0, "captures": "electron", "zero_phonon_line_eV": 1.24, "relaxation_energy_eV": 0.1, "mean_phonon_energy_meV": 45, "huang_rhys_factor": 2.2, "classical_barrier_to_nonradiative_capture_eV": 3.25, "emission_peak_if_radiative_eV": 1.14, "emission_width_at_300_K_eV": 0.19}}, "bader_charges": {"method": "Bader's partition of r²SCAN+rVV10's density in our DFT code, on VASP's structures and spins, in units of e. They are usually much smaller than formal charges.", "by_the_cell's_charge": {"0": {"guest": -0.48, "atom_that_it_replaces": -0.59, "nearest_neighbours": [{"element": "W", "count": 3, "mean_charge": 1.14, "in_the_perfect_crystal": 1.18}, {"element": "Se", "count": 1, "mean_charge": -0.51, "in_the_perfect_crystal": -0.59}]}, "−1": {"guest": -0.48, "atom_that_it_replaces": -0.59, "nearest_neighbours": [{"element": "W", "count": 3, "mean_charge": 1.1, "in_the_perfect_crystal": 1.18}]}}}, "second_code": {"method": "Our DFT code repeated the stable states in r²SCAN+rVV10 as single points on VASP's structures and spins, with its own PAW files and its own energies of the elements. It then searched each for a lower electronic state, with the spin free and the atoms held. The structures, the band edges, any change in a larger supercell and any hydrogen-like estimate are taken from the first calculation, so those aren't checked.", "levels_above_valence_band": {"(0/−1)": {"VASP_eV": 0.26, "dft_eV": 0.27, "difference_as_percent_of_the_gap": 0.3}}, "formation_energy_from_the_elements_in_mid_gap": {"VASP_eV": 3.01, "dft_eV": 3.03, "difference_as_percent": 0.7}, "search_by_charge": {"0": "It found no state more than 0.05 eV lower.", "−1": "It found no state more than 0.05 eV lower."}}, "g0w0": {"method": "Our DFT code ran G₀W₀ from r²SCAN, without spin–orbit coupling, on the host's own cell, with a k-mesh of 5×5×2, and on the defect's closed shells, with the supercell's 54 sites and one k-point. A closed shell's quasiparticle gives the level with the atoms held, and our own code corrects that for the cell's size, taking its charge as a point. It also adds the change that treating the layers as dielectric slabs makes to r²SCAN+rVV10's level in that cell. VASP's energy of the relaxation that follows is added where an electron leaves, and subtracted where one arrives. A level that takes several electrons at once is the mean of its steps. These levels weren't converged in the cell's size or checked against measurements, and a d or f level can depend strongly on the functional from which G₀W₀ starts.", "host's_gap_eV": 1.48, "levels": {"(0/−1)": {"r²SCAN+rVV10's_level_as_percent_of_HSE06's_gap": 17, "G₀W₀'s_level_above_its_valence_band_eV": 0.26, "as_percent_of_its_gap": 18, "steps": [{"from_charge": -1, "to_charge": 0, "G₀W₀'s_level_with_the_atoms_held_eV": 0.2, "r²SCAN+rVV10's_relaxation_energy_eV": 0.08, "change_in_a_larger_supercell_eV": -0.02}]}}}}, "HSE06": {"method": {"name": "HSE06 supercell at one k-point, with the atoms relaxed from where r²SCAN+rVV10 left them after a search in PBEsol, and corrected for its size, with r²SCAN+rVV10's changes of energy in a larger supercell of 114 atoms at four k-points", "program": "Our DFT code, after the semilocal runs in VASP 6.6.1, with our own scripts for the search, the relaxations and the size correction", "known_error": "As it's run here, against 18 measured levels of s and p elements on a site (13 in Si or Ge), this method was 0.08 eV off on average, or 9% of the gap (36% at worst), and mostly too high, where guessing mid-gap is 32% off. That passed our mark. The tests of the method as it's run here weren't blind: the calculation, and our rules for which values count, were refined after results on those cases had been seen, though nothing was fitted to them."}, "values": {"host_band_gap_eV": 1.51, "stable_charges": [0, -1], "transition_levels": [{"charges": "0/-1", "above_valence_band_eV": 0.17, "below_conduction_band_eV": 1.34}]}}, "DD-RSH-CAM": {"method": {"name": "DD-RSH-CAM supercell at one k-point, with the atoms relaxed from where r²SCAN+rVV10 left them after a search in PBEsol, and corrected for its size, with r²SCAN+rVV10's changes of energy in a larger supercell of 114 atoms at four k-points", "program": "Our DFT code, after the semilocal runs in VASP 6.6.1, with our own scripts for the search, the relaxations and the size correction", "known_error": "As it's run here, against 16 measured levels of s and p elements on a site (13 in Si or Ge), this method was 0.10 eV off on average, or 10% of the gap (42% at worst), and mostly too high, where guessing mid-gap is 31% off. That passed our mark. It gave no value for 2 more. The tests of the method as it's run here weren't blind: the calculation, and our rules for which values count, were refined after results on those cases had been seen, though nothing was fitted to them."}, "values": {"host_band_gap_eV": 1.51, "stable_charges": [0, -1], "transition_levels": [{"charges": "0/-1", "above_valence_band_eV": 0.22, "below_conduction_band_eV": 1.29}]}}}, "formation_energy_from_the_elements_in_mid_gap": {"about": "The guest comes from its element at 0 K, and any atom that it replaces returns to its own, so no compound limits their chemical potentials. The Fermi level is in the middle of HSE06's gap, and each method has its own lowest charge there. The elements have r²SCAN's structures and magnetic orders in each method, but for weak moments and moves worth under 0.05 eV, and any change that r²SCAN found in a larger supercell is added in each. Unless it's noted otherwise, the r²SCAN and rev-vdW-DF2 values are VASP's, shifted by our DFT code's difference from it on single points in r²SCAN. The HSE06 value comes from the same code and supercells as its levels, with no dispersion forces. The rev-vdW-DF2 value comes from single points in VASP on r²SCAN's structures and spins, at each charge within 0.5 eV of the lowest in r²SCAN. HSE06's and rev-vdW-DF2's formation energies haven't been checked against measurements.", "r²SCAN+rVV10": {"program": "VASP, shifted towards our DFT code", "charge": -1, "energy_eV": 3.03}, "HSE06": {"program": "our DFT code", "charge": -1, "energy_eV": 2.92, "by_charge_with_fermi_level_at_valence_band_top_eV": {"0": 3.51, "−1": 3.68}}, "rev-vdW-DF2": {"program": "VASP, shifted towards our DFT code", "charge": -1, "energy_eV": 3.02}, "agreement": {"on_the_sign": "they agree", "spread_eV": 0.11, "spread_as_percent_of_the_mean_size": 4}}, "explaining_quantities": {"about": "These are for the first supercell, and the charges that came out stable, except those whose energy is only an estimate. Each functional relaxes from the last one's structure, and stops once it's predicted to gain under 8 meV more (16 in r²SCAN, after its first step), so distances may be a few hundredths of an Å off its own minimum, or still the last one's. One k-point can split bonds that should be equal, by as much as 6% for a soft centre in a narrow gap, and so a splitting of that size doesn't show a real distortion. A guest's move off its site may be false too. Orbitals are Kohn–Sham ones at the supercell's one k-point, which misses the band edges, and count from that functional's own valence-band top with no correction for the cell's charge, so they aren't transition levels. The nearest atoms needn't all be bonded.", "host_band_edges_on_r²SCAN+rVV10's_structure_with_the_mean_potentials_aligned": {"r²SCAN+rVV10": {"valence_band_top_eV": 0.0, "conduction_band_bottom_eV": 1.12}, "HSE06": {"valence_band_top_eV": -0.2, "conduction_band_bottom_eV": 1.3}}, "host_static_permittivity_in_r²SCAN_principal_values": [6.3, 14.6, 14.6], "r²SCAN+rVV10": {"moments_and_shares": "within VASP's atomic spheres", "nearest_atoms_of_the_replaced_atom_Å": {"W": [2.52, 2.53, 2.53]}, "by_charge": {"0": {"no_atom_moved_in_this_functional": true, "nearest_atoms_Å": {"W": [2.09, 2.15, 2.17], "Se": [2.53]}, "guest_off_its_site_Å": 0.78, "largest_move_of_a_host_atom_Å": 0.06, "the_cell's_moment_μB": 1, "moment_on_the_guest_μB": 0.05, "highest_filled_orbital": {"eV": -0.2, "percent_on_the_guest": 3}, "lowest_empty_orbital": {"eV": 0.09, "percent_on_the_guest": 6}}, "-1": {"no_atom_moved_in_this_functional": true, "nearest_atoms_Å": {"W": [2.12, 2.14, 2.14], "Se": [2.59]}, "guest_off_its_site_Å": 0.74, "largest_move_of_a_host_atom_Å": 0.05, "the_cell's_moment_μB": 0, "highest_filled_orbital": {"eV": 0.14, "percent_on_the_guest": 5}, "lowest_empty_orbital": {"eV": 1.5, "percent_on_the_guest": 3}}}}, "HSE06": {"moments_and_shares": "Hirshfeld's and Voronoi's, in our DFT code", "nearest_atoms_of_the_replaced_atom_Å": {"W": [2.52, 2.52, 2.52]}, "by_charge": {"0": {"no_atom_moved_in_this_functional": true, "nearest_atoms_Å": {"W": [2.09, 2.15, 2.17], "Se": [2.52]}, "guest_off_its_site_Å": 0.78, "largest_move_of_a_host_atom_Å": 0.06, "the_cell's_moment_μB": 1, "moment_on_the_guest_μB": 0.07, "highest_filled_orbital": {"eV": -0.27, "percent_on_the_guest": 4}, "lowest_empty_orbital": {"eV": 0.39, "percent_on_the_guest": 11}}, "-1": {"no_atom_moved_in_this_functional": true, "nearest_atoms_Å": {"W": [2.12, 2.14, 2.14], "Se": [2.58]}, "guest_off_its_site_Å": 0.74, "largest_move_of_a_host_atom_Å": 0.05, "the_cell's_moment_μB": 0, "highest_filled_orbital": {"eV": 0.07, "percent_on_the_guest": 8}, "lowest_empty_orbital": {"eV": 1.92, "percent_on_the_guest": 5}}}}, "DD-RSH-CAM": {"moments_and_shares": "Hirshfeld's and Voronoi's, in our DFT code", "nearest_atoms_of_the_replaced_atom_Å": {"W": [2.52, 2.52, 2.52]}, "by_charge": {"0": {"nearest_atoms_Å": {"W": [2.09, 2.15, 2.17], "Se": [2.51]}, "guest_off_its_site_Å": 0.78, "largest_move_of_a_host_atom_Å": 0.06, "the_cell's_moment_μB": 1, "moment_on_the_guest_μB": 0.07, "highest_filled_orbital": {"eV": -0.25, "percent_on_the_guest": 5}, "lowest_empty_orbital": {"eV": 0.44, "percent_on_the_guest": 11}}, "-1": {"nearest_atoms_Å": {"W": [2.12, 2.14, 2.14], "Se": [2.58]}, "guest_off_its_site_Å": 0.74, "largest_move_of_a_host_atom_Å": 0.05, "the_cell's_moment_μB": 0, "highest_filled_orbital": {"eV": 0.09, "percent_on_the_guest": 9}, "lowest_empty_orbital": {"eV": 1.92, "percent_on_the_guest": 5}}}}}, "structure": {"host": {"relaxed_in": "r²SCAN+rVV10", "relaxed_by": "our DFT code", "cell": {"a": 3.3, "c": 13.151}, "sites": [["W", "2c", "1/3", "2/3", 0.25], ["Se", "4f", "1/3", "2/3", 0.6234]], "starting_structure": "a measured one from the Crystallography Open Database"}, "defect_in_r²SCAN+rVV10": {"supercell_vectors_Å": [[9.9, 0.0, 0.0], [4.95, 8.574, 0.0], [0.0, 0.0, 13.151]], "the_16_nearest_atoms_from_the_guest_by_charge_Å": {"0": [["W", -1.65, -0.93, 0.89], ["W", 1.75, -0.89, 0.89], ["W", 0.09, 1.98, 0.89], ["Se", 0.04, 0.04, 2.53], ["Se", -1.6, -2.8, -0.8], ["Se", -3.24, 0.03, -0.81], ["Se", 1.66, -2.79, -0.79], ["Se", -1.59, 2.85, -0.79], ["Se", 3.31, 0.05, -0.81], ["Se", 1.69, 2.86, -0.81], ["W", 0.03, -3.76, 0.85], ["W", -3.25, 1.93, 0.86], ["W", 3.33, 1.93, 0.87], ["Se", -1.62, -2.85, 2.54], ["Se", 1.69, -2.83, 2.52], ["Se", -3.29, 0.04, 2.54]], "-1": [["W", -1.66, -0.95, 0.93], ["W", 1.67, -0.96, 0.94], ["W", 0.0, 1.92, 0.94], ["Se", 0.0, 0.0, 2.59], ["Se", 1.63, 2.82, -0.75], ["Se", 3.26, 0.0, -0.75], ["Se", -1.64, 2.82, -0.75], ["Se", 1.62, -2.83, -0.75], ["Se", -1.63, -2.83, -0.75], ["Se", -3.27, 0.0, -0.76], ["W", 0.0, -3.81, 0.91], ["W", -3.3, 1.91, 0.91], ["W", 3.31, 1.91, 0.9], ["Se", 1.66, 2.87, 2.58], ["Se", 3.32, 0.01, 2.58], ["Se", -1.68, 2.86, 2.58]]}}}, "notes": {"on all the methods": ["Charges from +1 to −3 were calculated, in a supercell of 54 atoms whose images lie 9.9 Å apart. There, at one mean-value k-point, away from Γ, VASP relaxed 38 defect structures with PBEsol, and then, with r²SCAN+rVV10, the best at each charge that the defect held. A relaxation stops, often at its first step in the second functional, once it is predicted to gain under 4 meV more in the first or 8 meV in the second (16 after its first step), and that gain is counted. One that runs out of steps may have up to 50 meV left. The size correction (after Kumagai and Oba) uses a static permittivity of 6.4 to 14.6 by axis. That correction takes the crystal as uniform, and served for the search's comparisons of sites, structures and spins in PBEsol and r²SCAN+rVV10, and for relaxation energies. For the formation energies and levels it was then replaced, in each functional and supercell, by a like correction for a Gaussian charge in a stack of dielectric slabs, one for each layer, with 0.7 Å of vacuum between them and the same overall permittivities. That includes a dipole across the nearest gap between layers, whose size was matched to the far atoms' potentials. None of the tests against measurements used the slabs. Of the structures in PBEsol, 20 began from random distortions, at charges of +1, 0 and −1. Where PBEsol left other forms near the best there, the lowest few were relaxed in r²SCAN+rVV10 too. That stage found no clearly lower state that is counted.", "Each layer's mean position in its plane was held, since in a supercell one defect can make whole layers slide, as it couldn't in a large crystal.", "Only the nearest neighbours are listed, so longer bonds may be left out.", "Every value leaves out spin–orbit coupling, which in r²SCAN+rVV10 narrows the host's gap by 0.08 eV (7%).", "The host was relaxed with its symmetry kept. On a coarser k-mesh that both codes took, VASP's gap with the supercell's PAW files differs from our DFT code's in HSE06 by +0.019 eV (+1.3%), and in DD-RSH-CAM by +0.040 eV (+2.7%).", "DD-RSH-CAM's share of exact exchange comes from the electronic permittivity in r²SCAN, and wasn't made self-consistent. Fitted to the screening in the random-phase approximation on r²SCAN's bands, its inverse range is 1.36 Å⁻¹.", "The search can still miss a lower structure. In 91 settled defects of a random sample, twelve further random starting structures at each charge that they held lowered the least energy at some Fermi level by over 0.1 eV in 11, in r²SCAN's first supercell. The median of those falls was 0.4 eV (17% of the gap), and the largest 1.9 eV. Counting unstable charges too, 27 of 424 states fell by over 0.1 eV. This record's values include no such further random structures.", "To scale any error here, 0.1 eV is 6.7% of this crystal's gap in HSE06. The tests and other runs of ours that the methods' notes cite mostly used earlier builds of the programs."], "on r²SCAN+rVV10": ["Aligned by the mean electrostatic potential, HSE06's valence-band top lies 0.20 eV below r²SCAN+rVV10's, and its conduction-band bottom 0.18 eV above r²SCAN+rVV10's, whose gap is 1.12 eV with the supercell's settings. Unless it is said below, a deep level stays put while those edges move, so its depth changes by that edge's shift.", "With r²SCAN+rVV10, VASP also relaxed the states that are stable or nearly so in a larger supercell, of 114 atoms whose images lie 14.4 Å apart, and corrected them likewise. That changed their energies by 0.00 eV at +1, 0.00 eV at 0 and −0.01 eV at −1. In that cell they and the perfect crystal were last relaxed with four k-points in place of one, which by itself changed their energies by up to 0.08 eV. The results include those changes, while the structures and the relaxation that follows a capture are the first cell's. Any other charge takes the change of the nearest one that was repeated. Counting from the valence-band top, the first cell alone gave (0/−1) at 0.28 eV.", "No positive state was found to be stable in the gap (though the crossing (+1/0) lies only 0.07 eV inside the valence band).", "At a charge of −1, it has 3 W at 2.14 Å, where Se had 3 W at 2.53 Å, and lies 0.7 Å off the site. At a charge of 0, with one unpaired electron and 65% of the atoms' spin on three W, it has 3 W at 2.09 to 2.17 Å and 1 Se at 2.53 Å, where Se had 3 W at 2.53 Å, and lies 0.8 Å off the site.", "At a charge of 0 the defect can capture an electron from the conduction-band bottom, which frees 1.24 eV. The atoms then move, by 1.5 amu^½ Å in mass-weighted distance, and give 0.10 eV to phonons, so the emission peaks at 1.14 eV. By the forces that set off that motion, the phonons' mean energy is 45 meV, and so the Huang–Rhys factor is 2.2. That makes the band 0.16 eV wide at half its height in the cold, and 0.19 eV at 300 K. The two states' parabolas cross 3.3 eV up, which is the classical barrier to capture without light. Any error in HSE06's gap passes into these energies. Stiff modes rule the phonons' mean energy, so the Huang–Rhys factor is a lower bound. In our tests of an earlier version of this method in GaN, emission peaks were 0.15 to 0.9 eV too low, or 4 to 26% of its gap.", "These numbers aren't settled, and are only for information. With the Fermi level at the valence-band top, the formation energy came out at 3.23 eV at a charge of +1.", "The chemical potentials rest on energies at 0 K in r²SCAN+rVV10, by our DFT code, of the elements, the host and any competing phases, each relaxed within its symmetry and searched for lower magnetic states in small cells. Those phases were picked from lists of known and predicted crystals by earlier calculations and learned potentials' estimates, so one may have been missed. Unmeasured cells that seem to be only the host with a little of the guest weren't counted.", "The formation energy depends only on the difference between the two chemical potentials, and other pairs may give the same."], "on HSE06": ["Our DFT code then relaxed the perfect cell and three of the defect's structures in HSE06, on the same lattice but without dispersion forces. The perfect cell's atoms moved by up to 0.01 Å, which gained 0.03 eV, and the defect's structures were given the same moves beforehand. The valence-band top and the gap of 1.51 eV are HSE06's by our DFT code for the crystal's own cell, whose atoms were relaxed likewise, but on a k-mesh and with its symmetry kept. That widened the gap by 0.01 eV.", "At each structure's end our DFT code searched for a lower electronic state, with the net spin free. The atoms were held in that search, so it can miss a state that is lower only once they have moved. For the states that count it found none more than 0.03 eV lower.", "With r²SCAN+rVV10, VASP also relaxed the states that are stable or nearly so in a larger supercell, of 114 atoms whose images lie 14.4 Å apart, and corrected them likewise. That changed their energies by 0.00 eV at +1, 0.00 eV at 0 and −0.01 eV at −1. In that cell they and the perfect crystal were last relaxed with four k-points in place of one, which by itself changed their energies by up to 0.08 eV. HSE06 wasn't run in that cell, and its energies at those charges are given the same changes. Any other charge takes the change of the nearest one that was repeated.", "No positive state was found to be stable in the gap (though the crossing (+1/0) lies only 0.18 eV inside the valence band).", "Counting from the valence-band top, the study from r²SCAN+rVV10's energies, in HSE06's gap of 1.50 eV on r²SCAN's structure, has (0/−1) at 0.26 eV.", "At a charge of −1, it has 3 W at 2.13 Å and 1 Se at 2.58 Å, where Se had 3 W at 2.52 Å, and lies 0.7 Å off the site. At a charge of 0, with one unpaired electron and 59% of the atoms' spin on three W, it has 3 W at 2.09 to 2.17 Å and 1 Se at 2.52 Å, where Se had 3 W at 2.52 Å, and lies 0.8 Å off the site.", "The defect's own relaxation in HSE06 gained 0.00 eV at +1, 0.00 eV at 0 and 0.00 eV at −1.", "By the forces that set off that motion, the phonons' mean energy is 48 meV, and so the Huang–Rhys factor is 2.0. That makes the band 0.16 eV wide at half its height in the cold, and 0.18 eV at 300 K. The two states' parabolas cross 4.1 eV up, which is the classical barrier to capture without light. Any error in HSE06's gap passes into these energies. Stiff modes rule the phonons' mean energy, so the Huang–Rhys factor is a lower bound. This hybrid's light, as it's calculated here, wasn't checked against measurement."], "on DD-RSH-CAM": ["Our DFT code then relaxed the perfect cell and three of the defect's structures in DD-RSH-CAM, on the same lattice but without dispersion forces. The perfect cell's atoms moved by up to 0.01 Å, which gained 0.02 eV, and the defect's structures were given the same moves beforehand. The valence-band top and the gap of 1.51 eV are DD-RSH-CAM's by our DFT code for the crystal's own cell, whose atoms were relaxed likewise, but on a k-mesh and with its symmetry kept. That widened the gap by 0.01 eV. DD-RSH-CAM's share of exact exchange falls from 100% at short range to 8% at long range, which is the inverse of the crystal's electronic permittivity, and is half way between at 0.4 Å. Where a band edge is made of d levels whose shell isn't full, DD-RSH-CAM's gap can be far too wide: by 1 to 3 eV in the monoxides from MnO to NiO (Liu et al., 2020, J. Phys.: Condens. Matter 32, 015502). In our tests it is 0.7 eV too wide in TiO₂, whose shell is empty, and in LiCoO₂, whose cobalt has no moment, it is 6.5 eV where HSE06 gives 4.2.", "At each structure's end our DFT code searched for a lower electronic state, with the net spin free. The atoms were held in that search, so it can miss a state that is lower only once they have moved. For the states that count it found none more than 0.03 eV lower.", "With r²SCAN+rVV10, VASP also relaxed the states that are stable or nearly so in a larger supercell, of 114 atoms whose images lie 14.4 Å apart, and corrected them likewise. That changed their energies by 0.00 eV at +1, 0.00 eV at 0 and −0.01 eV at −1. In that cell they and the perfect crystal were last relaxed with four k-points in place of one, which by itself changed their energies by up to 0.08 eV. DD-RSH-CAM wasn't run in that cell, and its energies at those charges are given the same changes. Any other charge takes the change of the nearest one that was repeated.", "No positive state was found to be stable in the gap (though the crossing (+1/0) lies only 0.12 eV inside the valence band).", "Counting from the valence-band top, the study from r²SCAN+rVV10's energies, in HSE06's gap of 1.5 eV, has (0/−1) at 0.26 eV. That puts (0/−1) 1.24 eV below HSE06's conduction-band bottom.", "At a charge of −1, it has 3 W at 2.13 Å and 1 Se at 2.58 Å, where Se had 3 W at 2.52 Å, and lies 0.7 Å off the site. At a charge of 0, with one unpaired electron and 59% of the atoms' spin on three W, it has 3 W at 2.09 to 2.17 Å and 1 Se at 2.51 Å, where Se had 3 W at 2.52 Å, and lies 0.8 Å off the site.", "The defect's own relaxation in DD-RSH-CAM gained 0.01 eV at +1, 0.01 eV at 0 and 0.00 eV at −1.", "The atoms then move, by 1.4 amu^½ Å in mass-weighted distance, and give 0.09 eV to phonons, so the emission peaks at 1.20 eV. By the forces that set off that motion, the phonons' mean energy is 50 meV, and so the Huang–Rhys factor is 1.9. That makes the band 0.16 eV wide at half its height in the cold, and 0.19 eV at 300 K. The two states' parabolas cross 3.9 eV up, which is the classical barrier to capture without light. Any error in DD-RSH-CAM's gap passes into these energies. Stiff modes rule the phonons' mean energy, so the Huang–Rhys factor is a lower bound. This hybrid's light, as it's calculated here, wasn't checked against measurement."]}, "run_times": ["HSE06 single point, with a search for lower states, in our DFT code (54 atoms): 599 s on 8 vCPUs (Intel Xeon).", "HSE06 relaxation, with a search for lower states, in our DFT code, 4 runs (54 atoms): 177 to 662 s each on 8 vCPUs (AMD EPYC, Intel Xeon).", "HSE06 band edges of the host in our DFT code (6 atoms): 7 s on 16 vCPUs (AMD EPYC).", "HSE06 relaxation of the host's own cell in our DFT code (6 atoms): 26 s on 8 vCPUs (Intel Xeon).", "HSE06 band edges of the host in our DFT code (6 atoms): 41 s on 8 vCPUs (Intel Xeon).", "DD-RSH-CAM single point, with a search for lower states, in our DFT code (54 atoms): 755 s on 8 vCPUs (AMD EPYC).", "DD-RSH-CAM relaxation, with a search for lower states, in our DFT code, 4 runs (54 atoms): 417 to 1,024 s each on 8 vCPUs (AMD EPYC, Intel Xeon).", "DD-RSH-CAM band edges of the host in our DFT code (6 atoms): 7 s on 16 vCPUs (AMD EPYC).", "DD-RSH-CAM relaxation of the host's own cell in our DFT code (6 atoms): 17 s on 8 vCPUs (Intel Xeon).", "DD-RSH-CAM band edges of the host in our DFT code (6 atoms): 17 s on 8 vCPUs (AMD EPYC).", "HSE06 single point, with a search for lower states, in our DFT code (54 atoms): 9 s on one H200.", "DD-RSH-CAM single point, with a search for lower states, in our DFT code (54 atoms): 14 s on one H200.", "HSE06 single point of a reference in our DFT code, 2 runs (3 to 12 atoms): 13 to 25 s each on 8 vCPUs (AMD EPYC, Intel Xeon).", "r²SCAN+rVV10 single point, with a search for lower states, in our DFT code, 3 runs (54 atoms): 113 to 403 s each on 8 vCPUs (AMD EPYC, Intel Xeon).", "r²SCAN+rVV10 single point of a reference in our DFT code, 2 runs (3 to 12 atoms): 3 s each on 8 vCPUs (AMD EPYC).", "G₀W₀ of the host in our DFT code (6 atoms): 12 s on 16 vCPUs (AMD EPYC).", "G₀W₀ of a doped supercell in our DFT code (54 atoms): 113 s on 16 vCPUs (Intel Xeon)."]}